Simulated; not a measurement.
{"material": "amorphous Zn₃₉Sn₃₁Mg₃₀ oxide", "family": "amorphous oxide semiconductors", "design": {"base": "Zn", "second": "Mg", "second_percent": 30, "third": "Sn", "third_percent": 31, "fourth": null, "fourth_percent": 0}, "nominal_atomic_percent": {"Mg": 12.99, "O": 56.71, "Sn": 13.42, "Zn": 16.88}, "method": "One cell of this glass, which learned potentials quenched from the melt and DFT then relaxed. One cell's values scatter about the glass's. Springs kept the hot anions from pairing. So fast a quench leaves more disorder than a real glass has, and the composition may really crystallise or unmix. VASP then calculated the cells in r²SCAN+rVV10 at one k-point, without spin. A cell counts as relaxed if no force is over 0.15 eV/Å. A learned potential proposes how the ions follow a strain or a field, and directions in which it slides are pinned. That can leave one cell's modulus a fifth too high. The moduli are Voigt's averages, an upper bound. Neighbours are counted within 1.32 times the cation's usual distance to its three nearest anions, and their means are over the cations. The mean bond length averages each kind of bond's median. The formation energy is from the elements' crystals and molecules, whose runs had their own cutoff and k-meshes, with no correction. The electrons' responses are plain r²SCAN's. The spectrum is of independent electrons on a finer mesh, with the empty bands raised by HSE06's shift. Tauc's line is fitted where α is 30,000 to 200,000 per cm, and no gap is given where it ends well below the cells' lowest transitions. The index is at 633 nm, from ε∞ in a finite field, with that spectrum's dispersion.", "check_against_measurements": {"summary": "Against measurements on dense films and bulk glasses of oxides and oxynitrides, this method's mean error, and its root-mean-square error in a change, were: density 1% low and 5% (45 cases); Young's modulus 18% low and 21% (29 cases); index 1% high and 3% (34 cases); dielectric constant κ 3% low and 37% (76 cases); Tauc gap 13% low and 23% (31 cases, and 1 with no value). Over amorphous materials of all sorts, they were 1% high and 2% for 50 bond lengths, and 1% high and 13% for 53 coordination numbers. No formation energy or thermal conductivity was compared.", "properties": {"density": {"bar": "met", "least_change_taken_as_resolved": "12%"}, "Young's modulus": {"bar": "missed, with an error in a change of 21% (23% among films), against a bar of 11% and 64% for predicting no change", "least_change_taken_as_resolved": "26%"}, "refractive index": {"bar": "missed, with an error in a change of 4.1% among films, against a bar of 3.5% and 19% for predicting no change", "least_change_taken_as_resolved": "7%"}, "dielectric constant κ": {"bar": "missed, with an error in a change of 37% (45% among films), against a bar of 15% and 90% for predicting no change", "least_change_taken_as_resolved": "57%"}, "mean bond length": {"bar": "missed, with an error in a change of 2.7% among films, against a bar of 2% and 22% for predicting no change", "least_change_taken_as_resolved": "4%"}, "mean coordination number": {"bar": "missed, with an error in a change of 13% (15% among films), against a bar of 10% and 69% for predicting no change", "least_change_taken_as_resolved": "17%"}}}, "atoms_in_the_cell": {"Mg": 13, "O": 56, "Sn": 13, "Zn": 17}, "density_g_per_cm3": 5.3, "youngs_modulus_gpa": 107.576, "mean_coordination": 4.884, "mean_bond_length_angstrom": 2.025, "formation_energy_ev_per_atom": -1.966, "bulk_modulus_gpa": 108.721, "shear_modulus_gpa": 40.288, "failures": [], "structure_from_the_learned_potential": {"cubic_cell_side_angstrom": 10.704, "positions_angstrom": {"Mg": [[1.915, 3.711, 2.359], [6.578, 7.849, 9.475], [10.688, 4.695, 7.505], [2.965, 1.2, 0.246], [9.086, 6.47, 3.724], [6.695, 5.115, 3.755], [4.258, 10.638, 8.369], [8.351, 0.371, 3.837], [6.924, 10.113, 6.288], [9.869, 4.779, 1.548], [8.578, 3.722, 10.029], [4.441, 5.867, 1.707], [3.009, 5.66, 7.417]], "O": [[6.801, 8.211, 5.477], [0.634, 7.92, 10.602], [3.075, 7.276, 0.983], [9.893, 10.668, 0.068], [4.671, 7.386, 3.33], [4.543, 6.25, 6.142], [10.035, 3.32, 5.865], [10.071, 1.299, 3.564], [3.59, 4.383, 0.314], [10.184, 0.505, 7.859], [8.778, 5.523, 0.047], [8.508, 4.655, 3.048], [8.295, 9.482, 2.649], [10.015, 7.078, 2.05], [5.965, 4.507, 2.009], [4.636, 4.416, 8.082], [5.626, 4.08, 5.037], [7.006, 3.146, 7.228], [4.74, 1.637, 4.774], [3.121, 8.38, 5.65], [1.911, 5.543, 5.781], [5.45, 9.563, 2.044], [3.283, 6.936, 8.863], [3.146, 9.908, 0.502], [7.684, 0.985, 8.633], [9.828, 6.456, 7.824], [1.832, 4.254, 8.165], [8.517, 8.486, 10.28], [2.166, 2.497, 4.176], [9.383, 2.945, 0.993], [1.177, 10.408, 5.121], [0.53, 9.671, 2.522], [6.803, 3.135, 10.493], [2.836, 1.216, 7.007], [7.328, 6.815, 2.835], [2.432, 9.793, 8.495], [9.65, 3.399, 8.525], [3.265, 10.449, 3.527], [5.529, 9.471, 9.335], [6.795, 6.619, 7.898], [5.684, 6.661, 0.093], [1.531, 1.97, 9.798], [4.781, 1.426, 1.357], [0.274, 4.308, 3.351], [6.47, 10.386, 4.238], [9.67, 7.718, 5.074], [8.118, 9.065, 7.591], [8.046, 1.021, 5.799], [1.657, 1.797, 1.677], [7.538, 2.196, 3.451], [4.367, 1.659, 9.337], [3.287, 4.965, 3.243], [1.763, 7.458, 3.413], [4.945, 10.072, 6.633], [7.755, 5.61, 5.554], [1.026, 4.942, 0.895]], "Sn": [[8.925, 2.068, 7.277], [1.238, 6.811, 1.576], [9.419, 3.125, 3.924], [3.191, 6.595, 4.574], [6.551, 8.492, 3.429], [1.29, 0.741, 3.349], [9.708, 9.06, 1.32], [3.132, 10.407, 5.688], [5.09, 0.615, 3.127], [6.139, 5.011, 6.793], [8.397, 7.27, 6.607], [8.905, 10.177, 9.062], [2.569, 8.435, 9.914]], "Zn": [[1.335, 0.721, 8.252], [3.935, 3.396, 4.369], [1.865, 3.986, 10.062], [3.296, 2.826, 8.085], [4.993, 8.093, 6.474], [4.517, 5.609, 9.686], [0.496, 8.676, 4.44], [1.239, 3.929, 5.076], [6.175, 2.248, 8.881], [7.457, 3.03, 1.689], [9.623, 6.873, 9.668], [7.162, 5.904, 1.032], [6.522, 2.297, 5.337], [5.076, 3.258, 0.634], [5.196, 10.187, 0.274], [3.488, 8.805, 2.282], [0.043, 1.732, 0.391]]}}, "structure_relaxed_by_dft": {"cubic_cell_side_angstrom": 10.66, "positions_angstrom": {"Mg": [[1.895, 3.7, 2.341], [6.543, 7.804, 9.469], [10.648, 4.684, 7.458], [2.955, 1.206, 0.235], [9.062, 6.404, 3.732], [6.65, 5.098, 3.751], [4.232, 10.586, 8.342], [8.324, 0.353, 3.82], [6.901, 10.064, 6.259], [9.812, 4.771, 1.539], [8.535, 3.713, 9.979], [4.409, 5.852, 1.706], [2.996, 5.647, 7.386]], "O": [[6.777, 8.159, 5.462], [0.614, 7.887, 10.564], [3.057, 7.252, 0.97], [9.857, 10.616, 0.065], [4.667, 7.345, 3.309], [4.534, 6.217, 6.124], [10.0, 3.3, 5.837], [10.029, 1.286, 3.531], [3.541, 4.362, 0.325], [10.144, 0.494, 7.819], [8.73, 5.505, 0.04], [8.439, 4.604, 3.023], [8.262, 9.44, 2.629], [9.967, 7.024, 2.052], [5.904, 4.492, 2.024], [4.611, 4.39, 8.056], [5.602, 4.047, 5.026], [6.986, 3.134, 7.223], [4.702, 1.608, 4.769], [3.124, 8.362, 5.629], [1.89, 5.54, 5.761], [5.45, 9.528, 2.022], [3.279, 6.921, 8.818], [3.14, 9.885, 0.485], [7.668, 1.0, 8.637], [9.804, 6.436, 7.788], [1.82, 4.246, 8.118], [8.462, 8.441, 10.243], [2.147, 2.497, 4.135], [9.341, 2.933, 0.982], [1.184, 10.381, 5.1], [0.533, 9.62, 2.505], [6.761, 3.149, 10.453], [2.834, 1.229, 6.976], [7.317, 6.773, 2.829], [2.409, 9.748, 8.44], [9.634, 3.393, 8.499], [3.27, 10.411, 3.49], [5.521, 9.435, 9.299], [6.774, 6.593, 7.878], [5.641, 6.628, 0.113], [1.527, 1.967, 9.742], [4.78, 1.415, 1.335], [0.25, 4.314, 3.333], [6.454, 10.326, 4.241], [9.643, 7.681, 5.055], [8.112, 9.042, 7.536], [8.019, 1.019, 5.776], [1.651, 1.792, 1.655], [7.467, 2.139, 3.414], [4.34, 1.639, 9.313], [3.254, 4.957, 3.226], [1.764, 7.442, 3.405], [4.943, 10.044, 6.621], [7.744, 5.567, 5.532], [1.002, 4.915, 0.883]], "Sn": [[8.9, 2.061, 7.257], [1.236, 6.77, 1.588], [9.371, 3.099, 3.901], [3.187, 6.583, 4.562], [6.529, 8.445, 3.413], [1.291, 0.727, 3.319], [9.673, 9.002, 1.309], [3.147, 10.392, 5.648], [5.108, 0.616, 3.109], [6.122, 4.984, 6.777], [8.369, 7.241, 6.581], [8.864, 10.127, 9.029], [2.55, 8.408, 9.874]], "Zn": [[1.329, 0.73, 8.197], [3.92, 3.381, 4.332], [1.823, 3.972, 10.012], [3.277, 2.823, 8.051], [4.977, 8.063, 6.475], [4.484, 5.577, 9.654], [0.5, 8.648, 4.44], [1.235, 3.927, 5.05], [6.135, 2.226, 8.861], [7.417, 3.002, 1.676], [9.604, 6.842, 9.631], [7.129, 5.871, 1.041], [6.486, 2.271, 5.33], [5.038, 3.26, 0.655], [5.207, 10.22, 0.265], [3.489, 8.778, 2.252], [0.038, 1.724, 0.371]]}}, "run_times": ["melt and quench on the learned potential PET-MAD-S 1.6 (with VASP's single points, to correct its pressure), 6 runs (99 to 102 atoms): 2,914 to 5,251 s each on 16 vCPUs (AMD EPYC, Intel Xeon).", "r²SCAN+rVV10 relaxation in VASP, 6 runs (99 to 102 atoms): 760 to 3,096 s each on 16 vCPUs (AMD EPYC).", "r²SCAN response to a field in VASP, 4 runs (99 to 102 atoms): 1,333 to 2,277 s each on 16 vCPUs (AMD EPYC, Intel Xeon).", "r²SCAN+rVV10 force constants in VASP, 4 runs (99 to 102 atoms): 1,358 to 2,249 s each on 16 vCPUs (AMD EPYC).", "r²SCAN+rVV10 elastic constants in VASP, 6 runs (99 to 102 atoms): 2,624 to 3,923 s each on 16 vCPUs (AMD EPYC).", "HSE06 levels in VASP, 4 runs (99 to 102 atoms): 168 to 355 s each on 16 vCPUs (AMD EPYC, Intel Xeon).", "r²SCAN optical spectrum in VASP, 4 runs (99 to 102 atoms): 1,065 to 2,739 s each on 16 vCPUs (AMD EPYC, Intel Xeon)."]}